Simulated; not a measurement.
{"formula": "CsCu3Sc2S5", "space_group": "Cmcm", "property": "spin–orbit splittings at the band edges", "method": {"name": "r²SCAN with spin–orbit coupling", "program": "dft", "known_error": "In our tests on 11 semiconductors with no atom heavier than tellurium, r²SCAN's split-off energies were typically 5% under the measured ones (in Carrier and Wei, arXiv:cond-mat/0403409), while its gaps are usually too narrow, and its spin splittings have had only one test against measurement (Sakano et al., arXiv:1205.3005)."}, "notes": ["The bands, and so the gap, were made self-consistent with spin–orbit coupling, with no atom moved.", "The crystal has an inversion, which with time reversal keeps every level twofold, so no band's spins are split.", "The remaining notes are on the crystal's structure and ground state.", "r²SCAN puts Cu's and Ag's filled d levels too high, so such a compound's gap is typically 0.6 to 1.1 eV too narrow, and can close."], "structure": {"cell": {"a": 3.819, "b": 13.862, "c": 16.023}, "sites": [["Cs", "4c", 0, 0.0646, 0.25], ["Cu", "4c", 0, 0.3502, 0.25], ["Cu", "8f", 0, 0.418, 0.5392], ["Sc", "8f", 0, 0.1933, 0.5933], ["S", "4c", 0, 0.766, 0.25], ["S", "8f", 0, 0.1747, 0.0661], ["S", "8f", 0, 0.4322, 0.11]], "relaxed_in": "r²SCAN", "starting_structure": "a guess, made by putting other elements into another crystal's structure, and relaxing or resizing it with learned potentials"}, "values": {"r²SCAN_gap_without_the_coupling_eV": 1.31, "r²SCAN_gap_with_the_coupling_eV": 1.31, "valence_top_at": "Γ", "conduction_bottom_at": "Γ", "valence_spin_splitting_meV": 0, "valence_spin_splitting_coefficient_α_eV_Å": 0, "conduction_spin_splitting_meV": 0, "conduction_spin_splitting_coefficient_α_eV_Å": 0}, "ground_state": {"method": "r²SCAN", "program": "dft", "energy_above_hull_meV_per_atom": 3, "magnetic_order": "none"}, "notes_on_the_results": {"notes": ["Without the coupling, neither edge is a threefold level that lies clear of the other bands, so no split-off energy is given."]}, "run_times": {"this_property": ["r²SCAN+SOC single point with band energies (22 atoms, 24 k-points, with a search for the band edges over many further k-points): 35 s on 16 vCPUs (Intel Xeon)."]}}